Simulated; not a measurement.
{"formula": "SnIrSe3", "space_group": "P2_1/m", "property": "optical response and colour of a metal", "method": {"name": "r²SCAN+rVV10", "program": "dft", "known_error": "In our tests on 21 metals, its reflectance near 633 nm missed the measured one by 4 percentage points in the median, but by 19 to 28 in copper, TiN and AuAl₂, and in an earlier test by 38 in VN."}, "notes": ["The spectrum is that of independent particles, without local fields or spin–orbit coupling. The free electrons' damping isn't calculated, but taken as 0.1 eV. The transitions between bands are smeared by 0.1 eV, and their lifetimes, which would smooth peaks and dips, are left out.", "A reflectance is a flat surface's at normal incidence, and the colour is that of its mirror reflection in daylight. They and ε are means over polarisations. The film is free-standing and has that mean ε, and the sunlight is AM1.5G. The sphere is far smaller than the wavelength, and a value for a range is a mean over photon energy. The dip is the lowest clear local minimum from 390 to 750 nm, and its place is only rough.", "Local fields would change ε most for light polarised perpendicular to its layers.", "The lowest plasmon is taken as the first energy at which ε₁ rises through zero with an ε₂ under 2, or under 5 if that zero is sharp. The strongest peak of energy loss can lie far higher. Over 8 eV ε₁ often grazes zero, so the plasmon can be many eV wide, and another zero could have counted. Its energy hasn't been tested against measurement."], "structure": {"cell": {"a": 6.695, "b": 3.798, "c": 9.037, "beta": 91.64}, "sites": [["Sn", "2e", 0.0813, 0.25, 0.2005], ["Ir", "2e", 0.4202, 0.25, 0.8243], ["Se", "2e", 0.1152, 0.25, 0.6574], ["Se", "2e", 0.4455, 0.25, 0.3249], ["Se", "2e", 0.6993, 0.25, 0.0174]], "relaxed_in": "r²SCAN+rVV10", "starting_structure": "a calculated one from the Alexandria database"}, "values": {"unscreened_plasma_energy_of_free_electrons_eV": 1.76, "least_unscreened_plasma_energy_over_polarisations_eV": 1.42, "polarisation_of_plasmon_and_onset": "in the direction in which the crystal conducts best", "lowest_plasmon_eV": 19.35, "interband_onset_eV": 0.32, "reflectance_percent": {"450 nm": 44, "550 nm": 39, "633 nm": 44, "650 nm": 44}, "permittivity_at_633_nm": {"ε1": 9.6, "ε2": 15}, "dip_in_reflectance": {"wavelength_nm": 540, "reflectance_percent": 39}, "interband_ε2": {"0.5 eV": 7.2, "0.75 eV": 7.4, "1 eV": 12, "1.25 eV": 13, "1.5 eV": 13, "2 eV": 14, "3 eV": 14, "5 eV": 10}, "colour_CIELAB": {"L*": 70, "a*": 4, "b*": -3, "C*": 5}, "sunlight_absorbed_by_an_opaque_piece_percent": 58, "daylight_through_a_10_nm_film_percent": 33, "width_of_hyperbolic_range_eV": 0.05, "absorption_of_a_small_sphere_in_water_um2_per_um3": {"400 to 700 nm": 11, "700 to 1350 nm": 3.4}, "mean_interband_ε2_from_800_to_2500_nm": 10}, "ground_state": {"method": "r²SCAN+rVV10", "program": "dft", "energy_above_hull_meV_per_atom": 101, "magnetic_order": "none"}, "notes_on_the_results": {"notes": ["The free electrons' plasma energy is 1.76 eV (2.1 along b, 1.7 at 19° from c and 1.4 at 18° from a). The plasmon is given for light polarised in the direction in which the crystal conducts best. That polarisation's ε₁ first rises through zero at 0.44 eV, but with an ε₂ of 7.1 that is too damped to count as a plasmon. The lowest zero that is sharp, or has little loss, is the plasmon at 19.35 eV.", "Up to 8 eV, the mean ε₂ of the transitions between bands has local peaks of 16 at 1.8 eV and 16 at 2.8 eV. For light polarised in the direction in which the crystal conducts best, the ε₂ of the transitions between bands first reaches 1 at 0.32 eV. A clear window, in which it stays under 1 just above the plasmon, is looked for only where the plasmon lies under 5 eV.", "At 633 nm, depending on the polarisation, the reflectance runs from 41 to 45%, a contrast of 5 points by the unrounded values.", "The absorption of a small sphere of it in water has no strong, clear peak between 0.5 and 5 eV, but rises to 47 μm² per μm³ by 5 eV. The sphere's plasmon needs ε₁ near −3.5 and a small ε₂.", "From 0.3 eV, the lowest energy that is looked at, to 0.35 eV the crystal is hyperbolic: ε₁ is negative for one polarisation and positive for another, and in both larger in size than ε₂. The loss matters least at 0.32 eV, where ε is −17 + 13i along b and 14 + 10i nearly perpendicular to the bc plane. Its upper end is set by the negative ε₁, and just beyond it ε is −9.5 + 10i along b."]}, "run_times": {"this_property": ["r²SCAN+rVV10 single point with independent-particle optics (10 atoms, 270 k-points, 135-point k-mesh for the optics, 155 bands, k·p interpolation between the k-points): 83 s on 16 vCPUs (Intel Xeon)."]}}